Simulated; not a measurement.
{"formula": "SrZn2P2", "space_group": "P-3m1", "property": "Seebeck coefficient against doping and temperature", "of": {"carriers": "holes"}, "method": {"name": "Boltzmann equation at a constant relaxation time, on r²SCAN's bands with spin–orbit coupling", "program": "The DFT code and BoltzTraP2 26.3.1"}, "notes": ["BoltzTraP2 interpolated the bands from 615 k-points that symmetry leaves distinct, and misses further points near the edges by about 1 meV.", "Each mass is that of one parabolic band with as many holes and the same conductivity or Seebeck coefficient. Those are of the holes alone, and count the undoped crystal's own among them.", "The values without an axis are for grains of all orientations side by side.", "While one sign of carrier conducts, the coefficient depends on how the relaxation time changes with energy, and not on its length. The second set of values has scattering in proportion to the density of states, which in doped crystals missed measurements by more, nearly always falling short, and sometimes had the wrong sign.", "Doping only moves the Fermi level in the static crystal's bands, which is crude at 10²¹ per cm³. Phonon drag and polarons are left out, and whether the crystal can be so doped or so heated isn't calculated."], "caution": "Some of these results are doubtful; see the notes after them.", "structure": {"cell": {"a": 4.08, "c": 7.103}, "sites": [["Sr", "1a", 0, 0, 0], ["Zn", "2d", "1/3", "2/3", 0.3708], ["P", "2d", "1/3", "2/3", 0.7243]], "relaxed_in": "r²SCAN", "starting_structure": "a calculated one from the Materials Project"}, "values": {"net_doping_per_cm3": [1e+18, 1e+19, 1e+20, 1e+21], "seebeck_coefficient_microvolt_per_K": {"300 K": [449, 259, 103, 35], "600 K": [558, 362, 183, 67], "900 K": [589, 428, 240, 96]}, "seebeck_coefficient_with_scattering_by_density_of_states_microvolt_per_K": {"300 K": [353, 179, 57, 13], "600 K": [474, 281, 115, 27], "900 K": [525, 344, 163, 41]}, "seebeck_coefficient_by_axis_microvolt_per_K": {"a": {"300 K": [448, 258, 100, 35], "600 K": [554, 358, 178, 67], "900 K": [576, 422, 235, 96]}, "c": {"300 K": [453, 264, 115, 35], "600 K": [576, 380, 202, 68], "900 K": [633, 446, 256, 95]}}, "conductivity_over_relaxation_time_1e18_per_ohm_m_s": {"300 K": [0.067, 0.66, 6.3, 50], "600 K": [0.062, 0.62, 5.9, 49], "900 K": [0.06, 0.58, 5.6, 48]}, "conductivity_over_relaxation_time_by_axis_1e18_per_ohm_m_s": {"a": {"300 K": [0.081, 0.8, 7.5, 55], "600 K": [0.073, 0.73, 6.9, 54], "900 K": [0.069, 0.66, 6.4, 52]}, "c": {"300 K": [0.039, 0.38, 3.9, 42], "600 K": [0.039, 0.39, 4.0, 40], "900 K": [0.041, 0.4, 4.0, 38]}}, "undoped_seebeck_coefficient_microvolt_per_K": {"600 K": -165, "900 K": -138}, "undoped_seebeck_coefficient_with_scattering_by_density_of_states_microvolt_per_K": {"600 K": 279, "900 K": 152}, "undoped_seebeck_coefficient_by_axis_microvolt_per_K": {"a": {"600 K": -259, "900 K": -223}, "c": {"600 K": 459, "900 K": 419}}, "undoped_conductivity_over_relaxation_time_1e18_per_ohm_m_s": {"600 K": 0.00027, "900 K": 0.017}, "undoped_conductivity_over_relaxation_time_by_axis_1e18_per_ohm_m_s": {"a": {"600 K": 0.00035, "900 K": 0.022}, "c": {"600 K": 0.0001, "900 K": 0.0069}}, "undoped_carriers_of_each_sign_per_cm3": {"600 K": 1900000000000000.0, "900 K": 1.3e+17}, "fermi_level_below_the_valence_band_top_eV": {"300 K": [-0.06, 0.01, 0.11, 0.37], "600 K": [-0.19, -0.07, 0.08, 0.36], "900 K": [-0.34, -0.16, 0.03, 0.34]}, "conductivity_mass_in_electron_masses": {"300 K": [0.42, 0.43, 0.45, 0.56], "600 K": [0.45, 0.46, 0.48, 0.57], "900 K": [0.49, 0.49, 0.5, 0.59]}, "seebeck_mass_in_electron_masses": {"300 K": [0.71, 0.73, 0.81, 1.2], "600 K": [0.83, 0.84, 0.89, 1.2], "900 K": [0.93, 0.93, 0.97, 1.1]}, "highest_power_factor_over_relaxation_time_1e10_W_per_m_K2_s": {"300 K": 7.0, "600 K": 24, "900 K": 45}, "doping_at_that_power_factor_per_cm3": {"300 K": 4e+20, "600 K": 5e+20, "900 K": 6e+20}, "seebeck_coefficient_at_that_power_factor_microvolt_per_K": {"300 K": 57, "600 K": 97, "900 K": 122}, "with_a_coefficient_of_at_least_100_microvolt_per_K": {"highest_power_factor_over_relaxation_time_1e10_W_per_m_K2_s": {"300 K": 6.7, "600 K": 24}, "doping_at_that_power_factor_per_cm3": {"300 K": 7e+19, "600 K": 4e+20}, "seebeck_coefficient_at_that_power_factor_microvolt_per_K": {"300 K": 124, "600 K": 100}}, "gap_of_these_bands_eV": 1.08}, "ground_state": {"method": "r²SCAN", "program": "dft", "energy_above_hull_meV_per_atom": 0, "magnetic_order": "none"}, "notes_on_the_results": {"notes": ["The undoped crystal's own electrons and holes change the coefficient by 10 μV/K or more up to 10¹⁸ per cm³ at 900 K, and the second set's often at heavier doping and lower temperature too. Those values hang on the gap, and on giving electrons and holes the same relaxation time. r²SCAN usually makes a gap too narrow. HSE06 gives these bands a gap of 1.45 eV.", "The bands have a gap of 1.08 eV, against a gap of 1.09 eV without spin–orbit coupling.", "Within 0.3 eV of their top, the valence bands have maxima at Γ (one valley), at Γ (one valley, 0.03 eV lower) and at Γ (one valley, 0.18 eV lower).", "The undoped values hang on the gap, and the coefficient above all on the assumption that electrons and holes have the same relaxation time. At 600 and 900 K the two sets disagree even in its sign, so the bands alone don't settle it. At 600 K they hold only for a perfect crystal, since a real one's defects can outnumber so few carriers. At 600 K the coefficient can be tens of μV/K off, since the sums count no state over 18 kT from the Fermi level. At 300 K the gap is too wide for the sums to give them.", "The highest power factor is sought among the dopings of 10¹⁷ to 10²¹ per cm³ that give the coefficient the carriers' own sign, and leave the Fermi level within 0.5 eV of the gap. At 300 and 600 K its coefficient is under 100 μV/K in size, so the carriers' own conduction of heat would leave a poor thermoelectric.", "The remaining notes are on the crystal's structure and ground state.", "At its size, the gap in r²SCAN is typically 20 to 40% too narrow, by our tests, and can be under half the real one."], "on_the_method": {"known_error": "In our only tests with gaps over 1 eV in r²SCAN, on three oxides and TiCoSb, whose gaps reach 2.2 eV, it fell short of all 14 measured coefficients, typically by a third."}}, "run_times": {"this_property": ["r²SCAN+SOC single point with band energies, 4 runs (5 atoms, 144 k-points): from 9 s (bands at 54 k-points) to 16 s (bands at 253 k-points) on 16 vCPUs (AMD EPYC), summing to 49 s.", "BoltzTraP2, band interpolation and Boltzmann transport (5 atoms, 7 bands, 615 irreducible k-points): 30 s on 4 vCPUs (AMD EPYC).", "BoltzTraP2, band interpolation and search for valleys (5 atoms, 7 bands, 615 irreducible k-points): 27 s on 4 vCPUs (AMD EPYC).", "Together these used 17 vCPU-minutes."]}}